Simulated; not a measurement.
{"formula": "Zn3Fe3(AsO4)4", "space_group": "P2_1/c", "property": "Bader charges", "method": {"name": "r²SCAN+U (U = 2.5 eV on Fe), with Bader's analysis of the density", "program": "our DFT code", "known_error": "In our tests on over 100 crystals, our DFT code's and VASP's mean charges of an element differed by 0.01 e in the median, and by about 0.3 e at most, in perchlorates, where our DFT code's match a calculation with all the electrons."}, "notes": ["Sites are numbered by element in the order of the structure's list, and are given only where an element's atoms differ by 0.05 e or more.", "A Bader charge is not an oxidation state: in a salt it's usually smaller, and in an alloy it also counts how the atoms share the space.", "Our own script averages the atoms' charges, and gives any maximum of the density on a bond between two like atoms of a non-metal or metalloid to those atoms.", "The remaining notes are on the crystal's structure and ground state.", "In our tests on oxides, the gap in r²SCAN with a U missed measured ones by 0.5 eV on average, and was about as often too wide as too narrow.", "r²SCAN+U can choose the wrong magnetic order, or give one to a crystal that really has none."], "caution": "The crystal's structure or ground state is in some doubt; see the notes after the results.", "structure": {"cell": {"a": 8.365, "b": 5.245, "c": 15.768, "beta": 109.29}, "sites": [["Zn", "2a", 0, 0, 0], ["Zn", "4e", 0.288, 0.0864, 0.277], ["Fe", "2d", 0.5, 0, 0.5], ["Fe", "4e", 0.2135, 0.5368, 0.377], ["As", "4e", 0.0351, -0.0003, 0.6454], ["As", "4e", 0.4164, 0.523, 0.606], ["O", "4e", 0.0022, 0.6839, 0.6234], ["O", "4e", 0.0869, 0.1776, 0.5717], ["O", "4e", 0.1523, 0.5982, 0.8412], ["O", "4e", 0.1874, 0.0662, 0.7461], ["O", "4e", 0.2501, 0.5906, 0.5139], ["O", "4e", 0.3874, 0.5861, 0.7028], ["O", "4e", 0.4261, 0.2378, 0.898], ["O", "4e", 0.5154, 0.2469, 0.5997]], "relaxed_in": "r²SCAN+U (U = 2.5 eV on Fe)", "starting_structure": "a calculated one from the Materials Project"}, "values": {"mean_charges_e": {"Zn": 1.42, "Fe": 1.51, "As": 2.83, "O": -1.26}, "charges_of_unlike_sites_e": {"O1": -1.25, "O2": -1.22, "O3": -1.28, "O4": -1.26, "O5": -1.26, "O6": -1.2, "O7": -1.3, "O8": -1.27}, "mean_basin_volumes_Å3": {"Zn": 9.9, "Fe": 11.0, "As": 7.9, "O": 14.5}}, "ground_state": {"method": "r²SCAN+U", "program": "our DFT code", "energy_above_hull_meV_per_atom": 48, "magnetic_order": "antiferromagnetic", "kind_of_order_is_decided_in_this_method": false}, "notes_on_the_results": {"notes": ["The remaining notes are on the crystal's structure and ground state.", "The magnetic order is undecided, since the lowest states are too close to rank with confidence."]}, "run_times": {"this_property": ["Our DFT code, r²SCAN+U single point with Bader charges (52 atoms, 72 k-points, spin-polarised): 3.5 min on 16 vCPUs (AMD EPYC)."]}}